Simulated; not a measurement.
{"step": "cyclo[CH2CH2CH2CH2CH2CH2CHCH]* → cyclo[CH2CH2CH2CHCH2CH2CHCH]* + H*", "face": "Cu(111)", "about": "Part of a network of reactions for the thermal atomic layer deposition of Cu on itself. The slab was cut from the crystal at rev-vdW-DF2's lattice (a = 3.608 Å), and is 6.2 Å thick, with its lowest 50% of atoms held. In rev-vdW-DF2's tests of this slab with Cl, CO and an adatom, a finer k-mesh than the energies' moved an energy of adsorption by up to 0.02 eV (1.4%), a wider cell (where the site was the same) by 0.03 eV (2.2%), and more held layers by 0.04 eV (3.0%), where the percentages are of those energies' mean size.", "method": "Plane-wave PAW DFT in our DFT code. rev-vdW-DF2 made the structures and vibrations, from starts that learned potentials proposed, and r²SCAN+rVV10, optB88-vdW and RPBE are single points on those structures. optB88-vdW is close kin to rev-vdW-DF2, so their agreement shows little, and RPBE has no dispersion, so it binds large fragments too weakly. A star marks what is adsorbed. Each fragment is alone in its cell on a clean face, where a film that grows is crowded and rough. Energies are electronic, with no zero-point energy unless they say so. The slab is Cu64, with its lowest 32 atoms held, in a cell of 0.90 nm² by 25 Å, with a dipole correction. Its k-mesh is 2×2 shifted for structures and 4×4 shifted for energies, which are extrapolated from a Gaussian smearing of 0.2 eV. Each energy had a search for lower electronic states. rev-vdW-DF2's also tested for a magnet, and the other methods have spin only where it found one. Wavenumbers are with the slab held still, so by the reduced mass the stretch of a bond to one of its atoms is too low, by up to about half where that atom is much the lighter. Reactants and products are each at their lowest found, and apart, from runs that aren't among those timed here. Free molecules and solids were relaxed in rev-vdW-DF2 too, in cells and meshes of their own, and each method has one cutoff for them and the slab. Atoms count as bonded within 1.22 times the sum of their covalent radii plus 0.1 Å, and hollows of different stacking aren't told apart.", "search": "The learned potential PET-MAD began 18 scans and 40 guesses with the bonds half made, and refined the lowest, which it also tried at 24 other places. Another learned potential climbed from 32 copies of the lowest tops. DFT tried 4 of the lowest paths, and a lower one may exist. Moves between sites and conformers are taken to be faster than the step. One calculator jumped between all these structures, which is the likely cause of any warning on its trajectory's energy.", "known_errors": ["Against 15 barriers of small molecules on Ru, Rh, Ir and NiAl, derived from measurements (three are those of functionals that match molecular beams, one of them RPBE), the mean absolute error was 0.41 eV (46% of the mean size) in rev-vdW-DF2, 0.50 (55%) in r²SCAN+rVV10, 0.35 (39%) in optB88-vdW and 0.16 (18%) in RPBE. On average rev-vdW-DF2 put the 7 from the gas 0.56 eV (77%) too low, the 5 splittings on the surface 0.29 eV (31%) too low and the 3 recombinations 0.28 eV (22%) too high. In rev-vdW-DF2, 29 differences between them of over 0.2 eV (0.87 on average) were 58% off, and 86% had the right sign. So rev-vdW-DF2 missed our pass mark (0.2 eV and 25%, with differences under 50% off and 85% right in sign). RPBE met it. Trends between faces are barely tested. No measured case had a halogen, a precursor or a large ligand, or was on Mo or a silicide.", "A random 162 steps were searched again on PET-MAD alone, about three times as hard and from another seed. In rev-vdW-DF2 its top was over 0.1 eV lower (about 14% of a typical barrier) in 24, and that much higher in 11. Only 10 of the lower ones were converged saddles that lead to the products, and those were at most 0.5 eV lower.", "As a test of the program alone, VASP made r²SCAN+rVV10 single points on the same structures for 1099 steps of smaller fragments without spin. Its barriers differed from our DFT code's by a mean 0.004 eV (0.6% of their mean size), and by at most 0.03."], "outcome": "The top is a saddle that was converged on DFT's forces, with a negative curvature along its mode. DFT relaxations from its two sides gave the structures before and after it. Those could stop at 0.05 eV/Å, so either may be a shelf and no true minimum.", "top_above_the_reactants_eV": {"rev-vdW-DF2": 1.6, "r²SCAN+rVV10": 1.62, "optB88-vdW": 1.62, "RPBE": 1.93, "range": "0.33 eV, 19% of their mean size (0.02 eV without RPBE)"}, "top_above_the_free_molecule_eV": {"rev-vdW-DF2": 0.79, "r²SCAN+rVV10": 0.52, "optB88-vdW": 0.72, "RPBE": 2.25, "range": "1.73 eV, 162% of their mean size (0.27 eV without RPBE)", "signs": "agree"}, "reaction_energy_eV": {"rev-vdW-DF2": 1.14, "r²SCAN+rVV10": 1.02, "optB88-vdW": 1.16, "RPBE": 1.6, "range": "0.58 eV, 47% of their mean size (0.14 eV without RPBE)", "signs": "agree"}, "rates": {"about": "By transition-state theory, at kT/h over the highest in free energy of the top and the two sides, with no tunnelling, diffusion or count of equivalent paths. Where two fragments meet, a constant is per site, and is to be multiplied by both coverages. The adsorbate's atoms vibrate harmonically on a rigid slab, with imaginary modes and those under 50 cm⁻¹ raised to that, which understates the entropy of what is loosely bound.", "°C": [200, 300, 400], "forward": {"rev-vdW-DF2_zero_point_change_to_the_top_eV": -0.24, "rev-vdW-DF2_prefactor_over_the_top_at_300_°C_per_s": "3.3e+12", "log10_rate_constant_per_s": {"rev-vdW-DF2": [-2.0, 0.6, 2.4], "r²SCAN+rVV10": [-2.2, 0.4, 2.3], "optB88-vdW": [-2.3, 0.4, 2.2], "RPBE": [-5.6, -2.3, -0.1], "range": [3.6, 2.9, 2.5], "range_without_RPBE": [0.3, 0.2, 0.2]}}, "backward": {"rev-vdW-DF2_zero_point_change_to_the_top_eV": -0.02, "rev-vdW-DF2_prefactor_over_the_top_at_300_°C_per_s": "1.0e+13", "log10_rate_constant_per_s": {"rev-vdW-DF2": [8.3, 9.2, 9.8], "r²SCAN+rVV10": [6.8, 7.9, 8.7], "optB88-vdW": [8.2, 9.1, 9.8], "RPBE": [9.6, 10.3, 10.7], "range": [2.8, 2.4, 2.0], "range_without_RPBE": [1.5, 1.3, 1.1]}}, "from_the_gas": {"about": "Of an ideal gas that is trapped at every collision, and then either leaves or takes this step, on 15 sites a nm².", "collisions_per_site_and_s_at_10_Pa": [7700.0, 7000.0, 6400.0], "log10_chance_per_collision": {"rev-vdW-DF2": [-11.2, -9.9, -9.0], "r²SCAN+rVV10": [-8.4, -7.6, -7.0], "optB88-vdW": [-10.5, -9.3, -8.5], "RPBE": [-26.8, -22.8, -20.0], "range": [18.4, 15.2, 13.0], "range_without_RPBE": [2.8, 2.3, 2.0]}}}, "in_rev-vdW-DF2": {"apart": {"cyclo[CH2CH2CH2CH2CH2CH2CHCH]*": "C to 1 Cu", "cyclo[CH2CH2CH2CHCH2CH2CHCH]*": "C to 1 Cu", "H*": "H to 3 Cu"}, "along_the_path": {"before": {"eV_against_the_top_on_the_structures_mesh": -1.49, "parting_C14–H16_Å": 1.12, "bonded": "no bond to the slab"}, "top": {"eV_against_the_top_on_the_structures_mesh": 0.0, "parting_C14–H16_Å": 2.01, "bonded": "C to 1 Cu; H to 2 Cu"}, "after": {"eV_against_the_top_on_the_structures_mesh": -0.12, "parting_C14–H16_Å": 2.67, "bonded": "C to 1 Cu; H to 3 Cu"}}, "at_the_top": {"bonds_to_the_slab_Å": {"C14–Cu(s)": [2.22], "H16–Cu(s)": [1.62, 1.81]}, "own_bonds_Å": {"C1–C3": 1.34, "C3–C5": 1.5, "C5–C8": 1.54, "C8–C11": 1.54, "C11–C14": 1.52, "C14–C17": 1.52, "C1–C20": 1.5, "C17–C20": 1.54}, "bader_charge_e": -0.2, "bader_charges_e": {"C1": -0.05, "C3": -0.05, "C5": 0.05, "C8": 0.04, "C11": 0.04, "C14": -0.13, "C17": 0.04, "C20": 0.05}, "work_function_eV": {"clean": 5.02, "with_it": 4.04}, "d_band_centre_of_the_bonded_atoms_when_clean_eV": -2.44, "largest_move_of_a_slab_atom_Å": 0.23, "wavenumbers_cm-1": "492i 42 59 63 88 112 148 179 239 251 268 316 364 455 504 562 578 650 691 723 777 791 822 857 874 933 956 968 982 1006 1060 1077 1100 1146 1165 1185 1220 1229 1242 1274 1278 1306 1314 1330 1340 1346 1370 1386 1392 1399 1428 1445 1641 2772 2821 2841 2862 2911 2914 2926 2929 2938 2963 2966 2996 3017", "structure_Å": "C1 0.00 0.00 3.21; H2 -0.77 0.56 2.65; C3 -0.04 -1.34 3.19; H4 -0.83 -1.84 2.62; C5 0.95 -2.23 3.89; H6 0.50 -3.24 4.00; H7 1.13 -1.87 4.92; C8 2.31 -2.40 3.19; H9 2.82 -3.26 3.64; H10 2.13 -2.70 2.13; C11 3.31 -1.23 3.20; H12 3.48 -0.96 4.27; H13 4.27 -1.66 2.84; C14 3.09 0.06 2.45; H15 4.08 0.49 2.21; H16 1.82 -0.62 1.05; C17 2.26 1.18 3.06; H18 1.94 1.89 2.28; H19 2.94 1.77 3.71; C20 1.04 0.80 3.93; H21 0.60 1.73 4.30; H22 1.40 0.24 4.81; Cu(s) 3.05 0.03 0.23; Cu(s) 0.47 0.02 0.03"}}, "notes": ["In RPBE the reactant lies above the free molecule at this structure, so that method's rates here mean little.", "No barrier was sought between the gas and its adsorbed state."], "run_times": ["a search for a fragment's poses with the learned potential PET-MAD (86 atoms): 502 s on 16 vCPUs (AMD EPYC).", "a search for a step's saddles with the learned potential PET-MAD (86 atoms): 1,728 s on 16 vCPUs (AMD EPYC).", "rev-vdW-DF2 search for a saddle and its ends in our DFT code, with the learned potential PET-MAD choosing the steps, 2 runs (86 atoms): 387 to 824 s each on 16 vCPUs (AMD EPYC).", "rev-vdW-DF2 relaxation of a slab in our DFT code (64 atoms): 33 s on 16 vCPUs (AMD EPYC).", "rev-vdW-DF2 single point on a slab in our DFT code, with a search for lower electronic states, 3 runs (64 to 86 atoms): 22 to 397 s each on 16 vCPUs (AMD EPYC).", "r²SCAN+rVV10 single point on a slab in our DFT code, with a search for lower electronic states, 2 runs (64 to 86 atoms): 210 to 793 s each on 16 vCPUs (AMD EPYC, Intel Xeon).", "optB88-vdW single point on a slab in our DFT code, with a search for lower electronic states, 2 runs (64 to 86 atoms): 73 to 219 s each on 16 vCPUs (Intel Xeon).", "RPBE single point on a slab in our DFT code, with a search for lower electronic states, 2 runs (64 to 86 atoms): 50 to 66 s each on 16 vCPUs (AMD EPYC).", "searches for saddles and their ends with a learned potential, and not DFT (86 atoms): 24 s on one shared H100.", "rev-vdW-DF2 force constants of an adsorbate by finite differences in our DFT code, 4 runs (86 atoms): 430 to 931 s each on 16 vCPUs (AMD EPYC, Intel Xeon)."]}